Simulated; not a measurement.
{"formula": "Mg2CuN", "space_group": "Cmcm", "property": "optical response and colour of a metal", "method": {"name": "r²SCAN", "program": "dft", "known_error": "In our tests on 21 metals, its reflectance near 633 nm missed the measured one by 4 percentage points in the median, but by 19 to 28 in copper, TiN and AuAl₂, and in an earlier test by 38 in VN."}, "notes": ["The spectrum is that of independent particles, without local fields or spin–orbit coupling. The free electrons' damping isn't calculated, but taken as 0.1 eV. The transitions between bands are smeared by 0.1 eV, and their lifetimes, which would smooth peaks and dips, are left out.", "A reflectance is a flat surface's at normal incidence, and the colour is that of its mirror reflection in daylight. They and ε are means over polarisations. The film is free-standing and has that mean ε, and the sunlight is AM1.5G. The sphere is far smaller than the wavelength, and a value for a range is a mean over photon energy.", "r²SCAN puts the filled d bands of Cu too high, so any transitions from them begin too low, in a true metal by some tenths of an eV.", "The lowest plasmon is taken as the first energy at which ε₁ rises through zero with an ε₂ under 2, or under 5 if that zero is sharp. The strongest peak of energy loss can lie far higher. Over 8 eV ε₁ often grazes zero, so the plasmon can be many eV wide, and another zero could have counted. Its energy hasn't been tested against measurement."], "structure": {"cell": {"a": 3.148, "b": 16.366, "c": 4.182}, "sites": [["Mg", "4c", 0, 0.1072, 0.25], ["Mg", "4c", 0, 0.2803, 0.25], ["Cu", "4c", 0, 0.4662, 0.25], ["N", "4c", 0, 0.6925, 0.25]], "relaxed_in": "r²SCAN", "starting_structure": "a guess, made by putting other elements into a known structure and scaling its cell"}, "values": {"unscreened_plasma_energy_of_free_electrons_eV": 4.14, "least_unscreened_plasma_energy_over_polarisations_eV": 1.6, "polarisation_of_plasmon_and_onset": "along a", "lowest_plasmon_eV": 11.43, "interband_onset_eV": null, "reflectance_percent": {"450 nm": 40, "550 nm": 43, "633 nm": 60, "650 nm": 63}, "permittivity_at_633_nm": {"ε1": 2.4, "ε2": 8.8}, "interband_ε2": {"0.5 eV": 15, "0.75 eV": 14, "1 eV": 19, "1.25 eV": 18, "1.5 eV": 9.4, "2 eV": 9.2, "3 eV": 7.5, "5 eV": 3.9}, "colour_CIELAB": {"L*": 74, "a*": 8, "b*": 8, "C*": 11}, "sunlight_absorbed_by_an_opaque_piece_percent": 42, "daylight_through_a_10_nm_film_percent": 39, "width_of_hyperbolic_range_eV": 1.51, "absorption_of_a_small_sphere_in_water_um2_per_um3": {"400 to 700 nm": 33, "700 to 1350 nm": 4.2}, "mean_interband_ε2_from_800_to_2500_nm": 15}, "ground_state": {"method": "r²SCAN", "program": "dft", "energy_above_hull_meV_per_atom": 214, "magnetic_order": "none"}, "notes_on_the_results": {"notes": ["The free electrons' plasma energy is 4.14 eV (5.7 along a, 1.6 along b and 4.1 along c). The plasmon is given for light polarised along a, where the crystal conducts best. That polarisation's ε₁ first rises through zero at 2.73 eV, but with an ε₂ of 4.1 that is too damped to count as a plasmon. With such a loss a zero counts only if its width is under a fifth of its energy, and this one's width is more than that energy. The lowest zero that is sharp, or has little loss, is the plasmon at 11.43 eV.", "Up to 8 eV, the mean ε₂ of the transitions between bands has local peaks of 20 at 1.1 eV and 11 at 2.3 eV. For light polarised along a, the ε₂ of the transitions between bands is already over 1 at 0.3 eV, the lowest energy that is looked at, so no onset is given. But it falls under 1 higher up. Counting only energies below 5 eV, it stays there longest from 1.48 eV, and that stretch ends at 1.76 eV. A clear window, in which it stays under 1 just above the plasmon, is looked for only where the plasmon lies under 5 eV.", "At 633 nm, by axis, ε is −3.3 + 1.9i along a, 18 + 18i along b and −7.6 + 6.2i along c. Depending on the polarisation, it reflects 65% along a, 48% along b and 68% along c, a contrast of 19 points by the unrounded values.", "Between 0.5 and 5 eV, a small sphere of it in water absorbs with its most prominent peak at 1.94 eV, where its cross-section for each volume is 45 μm² per μm³ and ε is −3.5 + 1.9i for the polarisation that absorbs most. By 5 eV that cross-section has risen further, to 73. The sphere's plasmon needs ε₁ near −3.5 and a small ε₂.", "From 0.44 eV to 1.95 eV the crystal is hyperbolic: ε₁ is negative for one polarisation and positive for another, and in both larger in size than ε₂. The loss matters least at 0.79 eV, where ε is −59 + 13i along a, 17 + 3.9i along b and 6.3 + 37i along c. Its lower end is set by the positive ε₁, and just beyond it ε is 4.7 + 5.0i along b. Its upper end is set by the positive ε₁, and just beyond it ε is 18 + 18i along b."]}, "run_times": {"this_property": ["r²SCAN single point with independent-particle optics (8 atoms, 560 k-points, 280-point k-mesh for the optics, 80 bands, k·p interpolation between the k-points): 42 s on 4 vCPUs (AMD EPYC)."]}}